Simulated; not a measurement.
{"material": "AlN with Mg on 12.5% of the cation sites and Hf on 12.5% of the cation sites, stress-free", "wanted": "its permittivity, stiffness and piezoelectric constants", "series": ["AlN with 6 Mg on cation sites and 6 X on cation sites, in a cell of 48 formula units, stress-free: the element X changes", "AlN with n Mg on cation sites and n Hf on cation sites, in a cell of 48 formula units, stress-free: the number n changes", "AlN with 6 X on cation sites and 6 Hf on cation sites, in a cell of 48 formula units, stress-free: the element X changes", "AlN with 6 Mg on cation sites and 6 Hf on cation sites, in a cell of 48 formula units, stress-free: the dopants' arrangement changes"], "method": "Plane-wave PAW DFT in our DFT code, at 0 K, in a neutral periodic cell of 48 formula units, Al36Mg6Hf6N48, with a smooth cutoff centred at 570 eV (510 in HSE06). Structures were searched with the learned potential PET-MAD, and relaxed on the forces of r²SCAN+rVV10. The cations are in one fixed quasi-random arrangement. The cell's a and c are relaxed, and it keeps its hexagonal shape. Values in r²SCAN, PBEsol, LDA and HSE06 are each relaxed again in that functional, on its own lattice. Gaps are between the last filled and the first empty level on four k-points that include Γ, after a search for lower electronic states. Optical permittivities and Born charges are by perturbation theory, on k-points that our DFT code refines. The ions' harmonic response, the stiffness and the Berry phases are by finite differences on the k-point (¼, ¼, ¼), and in HSE06 on those four points.", "definitions": "Permittivities are relative and at fixed strain, stiffnesses are at fixed field, and piezoelectric constants are the proper ones. All are those of one domain, with no part from moving walls, hopping defects or a change of phase. Axis 3 is c, from a cation to the anion that it bonds along c, and the tensors are averaged about it. d33f = e33/C33 and e31f = e31 − e33·C13/C33 are a clamped film's, kt² = e33²/(e33² + ε₀·ε33·C33), and the sound speed is the longitudinal one at open circuit. The effective polar frequency is that at which one vibration with all the Born charges' strength would give the ions' part of the permittivity. The shifts are means along axis 3, for a field or a strain along it, and linearity is tested only there. Coordinations are Hoppe's effective ones.", "known_errors": ["Mean errors of r²SCAN+rVV10 against measurements at room temperature, with marks that were set beforehand: undoped wurtzites' stiffness, 5% on 15 values (mark 10%); undoped wurtzites' piezoelectric constants, 17% on 6 values (mark 20%); undoped wurtzites' static permittivity, 8% on 5 values (mark 15%); AlScN's stiffness, 5% on 14 values (mark 10%) and 8% on 6 changes with doping (mark 50%); AlScN's piezoelectric constants e, 10% on 11 values (mark 20%) and 22% on 2 changes with doping (mark 50%); AlScN's piezoelectric constants d, 13% on 7 values (mark 30%); d33 in wurtzite alloys other than AlScN, 57% on 4 values (mark 30%), which misses; their gain in d33, 37% on 6 changes with doping (mark 50%); AlN alloys' coupling, 36% on 7 values (mark 30%) and 65% on 2 changes with doping (mark 50%), which misses; AlN alloys' sound speed, 6% on 5 values (mark 7%) and 20% on 3 changes with doping (mark 50%); AlN alloys' static permittivity, 19% on 8 values (mark 20%); wurtzites' optical permittivity, 12% on 11 values (mark 10%) and 37% on 5 changes with doping (mark 50%), which misses.", "For AlN and its alloys alone, the sizes were off by these amounts: static permittivity −35 to +15% (9 values); constants e −13 to +24% (14 values); constants d −22 to +28% (9 values); coupling −4 to +94% (7 values); stiffness −16 to +14% (19 values); optical permittivity −6 to −3% (3 values).", "Most alloys' measured values are films' or resonators', and laboratories differ by up to about half, so that error may not all be the method's. Strained films, GaN's piezoelectric constants and hosts other than AlN, GaN and ZnO weren't checked against measurements.", "Against denser k-meshes, in three alloys, the semilocal permittivities, stiffnesses and e33 moved by 0.2% at most, and the shears' e by under 2%.", "In 8 polar cells VASP, along our DFT code's patterns of shifts, differed on average by 12.6% in the ions' part of ε33, 1.2% in e33 and 0.3% in C33.", "In 12 nitride alloys, the standard deviation between two or three quasi-random arrangements was 0 to 8% in e33, 1 to 12% in d33f and 0 to 5% in ε33."], "phases": {"wurtzite": {"static_permittivity_33": {"r²SCAN+rVV10": 11.97, "r²SCAN": 11.93, "PBEsol": 12.88, "LDA": 12.7, "HSE06": 12.1}, "static_permittivity_11": {"r²SCAN+rVV10": 8.6, "r²SCAN": 8.63, "PBEsol": 9.17, "LDA": 8.97, "HSE06": 8.54}, "optical_permittivity_33": {"r²SCAN+rVV10": 4.9, "r²SCAN": 4.88, "PBEsol": 5.39, "LDA": 5.3, "HSE06": 4.74}, "optical_permittivity_11": {"r²SCAN+rVV10": 4.62, "r²SCAN": 4.6, "PBEsol": 5.04, "LDA": 4.97, "HSE06": 4.49}, "e33_C_per_m2": {"r²SCAN+rVV10": 2.43, "r²SCAN": 2.34, "PBEsol": 2.54, "LDA": 2.67, "HSE06": 2.46}, "e31_C_per_m2": {"r²SCAN+rVV10": -0.75, "r²SCAN": -0.72, "PBEsol": -0.77, "LDA": -0.81, "HSE06": -0.74}, "e15_C_per_m2": {"r²SCAN+rVV10": -0.27, "r²SCAN": -0.25, "PBEsol": -0.29, "LDA": -0.3, "HSE06": -0.26}, "d33_pm_per_V": {"r²SCAN+rVV10": 15.3, "r²SCAN": 14.4, "PBEsol": 18.5, "LDA": 19.2, "HSE06": 15.8}, "d31_pm_per_V": {"r²SCAN+rVV10": -5.5, "r²SCAN": -5.1, "PBEsol": -6.6, "LDA": -6.8, "HSE06": -5.6}, "d15_pm_per_V": {"r²SCAN+rVV10": -2.5, "r²SCAN": -2.3, "PBEsol": -2.9, "LDA": -2.9, "HSE06": -2.4}, "d33f_pm_per_V": {"r²SCAN+rVV10": 9.89, "r²SCAN": 9.45, "PBEsol": 11.42, "LDA": 11.61, "HSE06": 10.2}, "e31f_C_per_m2": {"r²SCAN+rVV10": -1.95, "r²SCAN": -1.84, "PBEsol": -2.14, "LDA": -2.29, "HSE06": -1.98}, "thickness_coupling_kt2_percent": {"r²SCAN+rVV10": 18.5, "r²SCAN": 17.3, "PBEsol": 20.2, "LDA": 21.6, "HSE06": 19.0}, "C33_GPa": {"r²SCAN+rVV10": 246, "r²SCAN": 248, "PBEsol": 222, "LDA": 230, "HSE06": 242}, "C11_GPa": {"r²SCAN+rVV10": 335, "r²SCAN": 334, "PBEsol": 312, "LDA": 328, "HSE06": 335}, "C12_GPa": {"r²SCAN+rVV10": 144, "r²SCAN": 140, "PBEsol": 140, "LDA": 148, "HSE06": 143}, "C13_GPa": {"r²SCAN+rVV10": 122, "r²SCAN": 119, "PBEsol": 120, "LDA": 127, "HSE06": 122}, "C44_GPa": {"r²SCAN+rVV10": 107, "r²SCAN": 107, "PBEsol": 98, "LDA": 103, "HSE06": 108}, "sound_speed_along_c_km_per_s": {"r²SCAN+rVV10": 8.25, "r²SCAN": 8.24, "PBEsol": 7.94, "LDA": 8.05, "HSE06": 8.2}, "gap_eV": {"r²SCAN+rVV10": 2.49, "r²SCAN": 2.51, "PBEsol": 2.11, "LDA": 2.07, "HSE06": 3.33}, "lattice_constants_A": {"r²SCAN+rVV10": [3.209, 4.998], "r²SCAN": [3.212, 5.011], "PBEsol": [3.217, 5.0], "LDA": [3.193, 4.953], "HSE06": [3.212, 4.994]}, "what_explains_them_in_r²SCAN+rVV10": {"c_over_a": 1.558, "mean_u": 0.3898, "least_and_most_buckling_of_a_column_A": [0.32, 0.65], "volume_per_cation_site_A3": 22.28, "density_g_per_cm3": 4.441, "by_element": {"Al": {"coordination": 3.9, "bond_A": 1.898, "bader_charge_e": 2.5, "born_charge_11_33_e": [2.59, 2.74], "shift_against_N_pm_per_MV_per_cm": 0.25, "shift_against_N_pm_per_percent_of_strain": 0.98}, "Hf": {"coordination": 4.0, "bond_A": 2.04, "bader_charge_e": 2.33, "born_charge_11_33_e": [3.5, 4.03], "shift_against_N_pm_per_MV_per_cm": 0.52, "shift_against_N_pm_per_percent_of_strain": 3.03}, "Mg": {"coordination": 3.9, "bond_A": 2.056, "bader_charge_e": 1.7, "born_charge_11_33_e": [1.82, 2.03], "shift_against_N_pm_per_MV_per_cm": 0.34, "shift_against_N_pm_per_percent_of_strain": 1.57}, "N": {"coordination": 3.8, "bond_A": 1.925, "bader_charge_e": -2.37, "born_charge_11_33_e": [-2.6, -2.81]}}, "largest_shear_stress_that_the_held_shape_leaves_GPa": 0.8, "effective_polar_frequency_11_33_per_cm": [627, 506], "ions'_part_of_the_permittivity_33": {"linear": 7.07, "between fields of ±1 MV/cm": 7.06}, "with_the_ions_clamped": {"e33_C_per_m2": -0.42, "C33_GPa": 410}, "ions'_part_of_e33_C_per_m2": {"linear": 2.85, "between strains of ±0.5%": 2.86}}}}, "changes": {"from": "AlN, stress-free", "the wurtzite phase's static permittivity along c": {"r²SCAN+rVV10": 2.82, "r²SCAN": 2.76, "PBEsol": 3.09, "LDA": 3.17, "HSE06": 2.95, "methods_agree_on_the_sign": "yes"}, "the wurtzite phase's e33, in C/m²": {"r²SCAN+rVV10": 0.92, "r²SCAN": 0.88, "PBEsol": 0.95, "LDA": 1.03, "HSE06": 0.93, "methods_agree_on_the_sign": "yes"}, "the wurtzite phase's d33 with its plane clamped, in pm/V": {"r²SCAN+rVV10": 5.97, "r²SCAN": 5.64, "PBEsol": 6.94, "LDA": 7.18, "HSE06": 6.18, "methods_agree_on_the_sign": "yes"}, "the wurtzite phase's thickness coupling kt², in %": {"r²SCAN+rVV10": 11.7, "r²SCAN": 10.9, "PBEsol": 12.6, "LDA": 13.7, "HSE06": 11.9, "methods_agree_on_the_sign": "yes"}, "the wurtzite phase's C33, in GPa": {"r²SCAN+rVV10": -138, "r²SCAN": -136, "PBEsol": -132, "LDA": -141, "HSE06": -139, "methods_agree_on_the_sign": "yes"}}, "r²SCAN+rVV10_structure_of_the_wurtzite_phase": {"cell_A": [[9.626, 0.0, 0.0], [0.0, 11.116, 0.0], [0.0, 0.0, 9.997]], "fractional_positions": {"Al": "0.9967 0.0044 0.9987; 0.1614 0.2494 0.0006; 0.0018 0.1616 0.2521; 0.1628 0.4092 0.2494; 0.9971 0.9994 0.5026; 0.1599 0.2477 0.5040; 0.9989 0.1678 0.7498; 0.1601 0.4123 0.7523; 0.9995 0.4981 0.9957; 0.0014 0.6723 0.2575; 0.1623 0.9260 0.2577; 0.9957 0.4996 0.5080; 0.1587 0.7576 0.5135; 0.9908 0.6639 0.7458; 0.1654 0.9247 0.7458; 0.3300 0.1682 0.2573; 0.5018 0.4054 0.2548; 0.5054 0.2444 0.5098; 0.3312 0.4935 0.0019; 0.5048 0.7549 0.9913; 0.5024 0.9290 0.2572; 0.5062 0.7580 0.5099; 0.4995 0.9160 0.7506; 0.8365 0.2440 0.9951; 0.6680 0.1578 0.2569; 0.6703 0.9965 0.5030; 0.8342 0.2444 0.5062; 0.6722 0.1620 0.7455; 0.8342 0.4141 0.7532; 0.6660 0.5022 0.9910; 0.8340 0.7536 0.9951; 0.8365 0.9242 0.2533; 0.6738 0.4997 0.5126; 0.8361 0.7542 0.5061; 0.6723 0.6699 0.7515; 0.8369 0.9180 0.7514", "Hf": "0.1570 0.7554 0.9782; 0.5028 0.2488 0.9898; 0.3294 0.6714 0.2350; 0.3301 0.4948 0.4954; 0.8367 0.4116 0.2433; 0.6698 0.6729 0.2457", "Mg": "0.3348 0.0017 0.9988; 0.3337 0.0000 0.4949; 0.3295 0.1623 0.7412; 0.5032 0.4163 0.7452; 0.3375 0.6678 0.7492; 0.6708 0.9932 0.9962", "N": "0.9998 0.0027 0.1914; 0.1604 0.2492 0.1934; 0.9969 0.1645 0.4412; 0.1474 0.4130 0.4372; 0.9973 0.0046 0.6911; 0.1498 0.2560 0.6893; 0.9993 0.1687 0.9420; 0.1634 0.4178 0.9463; 0.0110 0.5091 0.1891; 0.1523 0.7610 0.1897; 0.9989 0.6642 0.4475; 0.1490 0.9107 0.4426; 0.9969 0.4990 0.6965; 0.1512 0.7538 0.7065; 0.9825 0.6562 0.9369; 0.1542 0.9279 0.9361; 0.3312 0.0028 0.2145; 0.5045 0.2447 0.2008; 0.3320 0.1881 0.4445; 0.5180 0.4136 0.4446; 0.3334 0.9847 0.6964; 0.5145 0.2426 0.6944; 0.3218 0.1774 0.9489; 0.4993 0.4285 0.9521; 0.3335 0.4855 0.2040; 0.5014 0.7658 0.1868; 0.3313 0.6789 0.4457; 0.5164 0.9106 0.4414; 0.3178 0.4933 0.6907; 0.5153 0.7504 0.6936; 0.3402 0.6604 0.9738; 0.5001 0.9070 0.9359; 0.6702 0.9990 0.2035; 0.8337 0.2369 0.1897; 0.6710 0.1643 0.4458; 0.8338 0.4148 0.4477; 0.6724 0.9972 0.6931; 0.8353 0.2512 0.6940; 0.6817 0.1674 0.9336; 0.8332 0.4140 0.9528; 0.6567 0.4956 0.1871; 0.8466 0.7572 0.1901; 0.6708 0.6643 0.4485; 0.8355 0.9148 0.4436; 0.6829 0.5077 0.6981; 0.8341 0.7522 0.6933; 0.6701 0.6675 0.9509; 0.8493 0.9095 0.9389"}}, "run_times": ["one phase's search with PET-MAD, and its r²SCAN+rVV10 relaxations in our DFT code, 2 runs (96 atoms): 149 to 311 s each on 8 vCPUs (AMD EPYC).", "r²SCAN+rVV10 relaxations and responses to fields and strains, for 1 phase, in our DFT code (96 atoms): 701 s on 16 vCPUs (AMD EPYC).", "the phases relaxed again in r²SCAN, in our DFT code, with steps from PET-MAD (96 atoms): 47 s on 8 vCPUs (AMD EPYC).", "r²SCAN relaxations and responses to fields and strains, for 1 phase, in our DFT code (96 atoms): 467 s on 16 vCPUs (AMD EPYC).", "the phases relaxed again in PBEsol, in our DFT code, with steps from PET-MAD (96 atoms): 26 s on 8 vCPUs (AMD EPYC).", "PBEsol relaxations and responses to fields and strains, for 1 phase, in our DFT code (96 atoms): 293 s on 16 vCPUs (AMD EPYC).", "the phases relaxed again in LDA, in our DFT code, with steps from PET-MAD (96 atoms): 34 s on 8 vCPUs (AMD EPYC).", "LDA relaxations and responses to fields and strains, for 1 phase, in our DFT code (96 atoms): 291 s on 16 vCPUs (AMD EPYC).", "HSE06 relaxations and responses to fields and strains, for 1 phase, in our DFT code (96 atoms): 144 s on one H200."]}